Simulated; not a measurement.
{"formula": "Nb2NiSeS4", "space_group": "Cmcm", "property": "orbital make-up of the electronic states", "method": {"name": "r²SCAN+rVV10, with Löwdin's projections of the states", "program": "our DFT code", "known_error": "In our tests on 61 crystals, our DFT code and VASP agreed within 0.05 eV on a centre and 1 point on a share nine times in ten, but another choice of orbitals often changes a share by 10 to 60% of itself, and typically moves a centre by 0.1 eV, or by 0.3 for an early metal's d and 0.7 for a metal's p."}, "notes": ["Our DFT code projects the states on free atoms' orbitals, made orthogonal by Löwdin's method, and our own script averages over energy, so counts and shares are approximate.", "A shell's centre is the mean energy of the middle 80% of its filled states, over all its element's atoms, and its marks are the means around their 10% and 90% points. Its count includes its share of the bonds, so a formally empty shell has one too.", "Energies are from the Fermi level, and states are counted down to −12 eV, or −17 for Nb 4d, Se 4p and S 3p. A shell may have gaps between its marks, so its centre is a mean and needn't be a level. Weight in a distant band can pull a mark far out, and the centre too.", "Densities of states are of both spins, and are converged to about 5%, except beside narrow peaks and in dips. Those at the Fermi level are averaged over about 0.1 eV, so beside a steep edge they take in its tail.", "The rest of the states lies in shells that aren't named, such as most elements' outer s, or in no orbital, as between the atoms. Most metals' empty p shells aren't projected on, so their neighbours' counts and shares take in part of that weight.", "These states are calculated without spin–orbit coupling, which would split Se 4p."], "values": {"filled_shells": {"Ni 3d": {"electrons_per_atom": 8.7, "centre_eV": -2.31, "lower_mark_eV": -4.3, "upper_mark_eV": -0.8}, "Nb 4d": {"electrons_per_atom": 3.9, "centre_eV": null, "lower_mark_eV": null, "upper_mark_eV": -1.1}, "Se 4p": {"electrons_per_atom": 4.3, "centre_eV": -3.9, "lower_mark_eV": -5.8, "upper_mark_eV": -1.1}, "S 3p": {"electrons_per_atom": 4.4, "centre_eV": -3.45, "lower_mark_eV": -5.4, "upper_mark_eV": -1.3}}, "states_at_the_fermi_level_per_eV_per_atom": 0.21, "mean_states_per_eV_per_atom_in_ranges_from_the_fermi_level": {"−1.5 to 0 eV": 0.6, "−0.3 to 0 eV": 0.19, "0 to 0.3 eV": 0.2, "0 to 1.5 eV": 0.5}, "shares_at_the_fermi_level_percent": {"Nb 4d": 50, "S 3p": 21, "Ni 3d": 17, "Se 4p": 8, "the rest": 5}, "states_at_the_fermi_level_per_eV_per_atom_of_its_element": {"Ni 3d": 0.29, "Nb 4d": 0.41, "Se 4p": 0.12, "S 3p": 0.085}}, "structure": {"cell": {"a": 3.419, "b": 12.283, "c": 15.307}, "sites": [["Ni", "4c", 0, 0.2081, 0.25], ["Nb", "8f", 0, 0.2723, 0.6066], ["Se", "4c", 0, 0.8395, 0.25], ["S", "8f", 0, 0.0935, 0.1404], ["S", "8f", 0, 0.3557, 0.0456]], "relaxed_in": "r²SCAN+rVV10", "starting_structure": "a calculated one, made by putting other elements into a structure from the Materials Project or the Crystallography Open Database and relaxing it with the learned potential PET-OMat"}, "ground_state": {"method": "r²SCAN+rVV10", "program": "our DFT code", "energy_above_hull_meV_per_atom": 65, "magnetic_order": "none"}, "notes_on_the_results": {"notes": ["Part of Nb 4d lies far down, among the s bands, which pull its lower mark down to −9.6 eV, and can pull its centre too, which comes out at −3.80 eV, so neither is given as a value.", "Within 1.5 eV of the Fermi level the density of states, per eV and atom and averaged over about 0.1 eV, is highest (1.09) at −1.30 eV. Within 1.5 eV of the Fermi level it is lowest (0.17) at −0.10 eV."]}, "run_times": {"this_property": ["Our DFT code, r²SCAN+rVV10 single point with density of states (16 atoms, 363 k-points, 2,000-point k-mesh for the density of states): 79 s on 16 vCPUs (AMD EPYC)."]}}